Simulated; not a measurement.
{"formula": "Ba2As2O7", "space_group": "P-1", "property": "effective masses", "method": {"name": "r²SCAN without spin–orbit coupling or phonons, as the bare bands' conductivity masses, averaged over each edge's carriers at 300 K", "program": "The DFT code and BoltzTraP2 26.3.1", "known_error": "We have no test on bands as narrow as its holes', whose masses depend strongly on the functional, and whose real carriers often hop as small polarons, while in our tests the electrons' masses of 12 semiconductors were 8% off HSE06's."}, "notes": ["A carrier's mass is the harmonic mean over directions.", "The distance to the next band is the least at one k-point, among the states within 0.1 eV of the edge.", "A density-of-states mass gives the effective density of states at 300 K, and can lie under the conductivity mass where a band isn't parabolic.", "Values are capped at 50 mₑ. A heavier mass is only rough, and the interpolation's noise can make it far too light.", "Coordinates of k are in the reciprocal axes of the conventional cell.", "The remaining notes are on the crystal's structure and ground state.", "The gap in r²SCAN is typically 20 to 30% too narrow, by our tests."], "structure": {"cell": {"a": 7.419, "b": 7.428, "c": 13.404, "alpha": 86.84, "beta": 82.93, "gamma": 89.55}, "sites": [["Ba", "2i", 0.1249, 0.1494, 0.3615], ["Ba", "2i", 0.2667, 0.2637, 0.6524], ["Ba", "2i", 0.2848, 0.8294, 0.8606], ["Ba", "2i", 0.3334, 0.5864, 0.1565], ["As", "2i", 0.1936, 0.3408, 0.9135], ["As", "2i", 0.2014, 0.0743, 0.1075], ["As", "2i", 0.2012, 0.6826, 0.4105], ["As", "2i", 0.3995, 0.7323, 0.6044], ["O", "2i", 0.025, 0.0139, 0.1925], ["O", "2i", 0.0237, 0.8156, 0.4474], ["O", "2i", 0.0318, 0.4262, 0.8502], ["O", "2i", 0.0868, 0.2072, 0.019], ["O", "2i", 0.1324, 0.5069, 0.3535], ["O", "2i", 0.2553, 0.8939, 0.6461], ["O", "2i", 0.285, 0.5986, 0.5234], ["O", "2i", 0.3047, 0.9036, 0.0495], ["O", "2i", 0.319, 0.4993, 0.9573], ["O", "2i", 0.3343, 0.2017, 0.846], ["O", "2i", 0.3388, 0.21, 0.1601], ["O", "2i", 0.3619, 0.802, 0.3381], ["O", "2i", 0.4075, 0.1992, 0.4615], ["O", "2i", 0.422, 0.5827, 0.7006]], "relaxed_in": "r²SCAN", "starting_structure": "a calculated one from the Materials Project"}, "values": {"electron_mass_mₑ": 0.52, "electron_masses_by_direction_mₑ": {"at 13° from [1−11]": 0.46, "at 3° from [110]": 0.54, "at 27° from [1−1−1]": 0.56}, "electron_density_of_states_mass_mₑ": 0.51, "effective_density_of_conduction_states_at_300_K_per_cm3": 9.1e+18, "conduction_bottom_at": "Γ", "distance_to_the_next_conduction_band_eV": 0.7, "hole_mass_mₑ": 40, "hole_masses_by_direction_mₑ": {"at 11° from a": 22, "at 11° from b": 37, "normal to the ab plane": "over 50"}, "hole_density_of_states_mass_mₑ": 14, "effective_density_of_valence_states_at_300_K_per_cm3": 1.3e+21, "valence_top_at": "near k = (0.22, 0.07, −0.33)", "distance_to_the_next_valence_band_eV": 0.03}, "ground_state": {"method": "r²SCAN", "program": "dft", "energy_above_hull_meV_per_atom": 0, "magnetic_order": "none"}, "notes_on_the_results": {"notes": ["Holes, whose edge lies at a point near k = (0.22, 0.07, −0.33): 22.1 mₑ at 11° from a, 36.6 at 11° from b and 300 normal to the ab plane, with a harmonic mean of 39.6. Their density-of-states mass, with all bands and valleys, is 14.1 mₑ. At the edge's own wavevector, the next band lies 0.11 eV lower. Among the states within 0.1 eV of the edge, that vertical distance falls to about 0.03 eV."]}, "run_times": {"this_property": ["r²SCAN single point with band energies, 6 runs (44 atoms, 18 k-points): from 14 s (bands at 1 k-point) to 2.3 min (bands at 320 k-points) on 16 vCPUs (AMD EPYC), summing to 8.3 min.", "BoltzTraP2, band interpolation and Boltzmann transport (44 atoms, 14 bands, 459 irreducible k-points): 7 s on 4 vCPUs (Intel Xeon).", "Together these used 2.2 vCPU-hours."]}}